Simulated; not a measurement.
{"formula": "TlHCl4", "space_group": "C2/c", "property": "effective masses", "method": {"name": "r²SCAN+rVV10 without spin–orbit coupling or phonons, as the bare bands' conductivity masses, averaged over each edge's carriers at 300 K", "program": "The DFT code and BoltzTraP2 26.3.1", "known_error": "In our tests against HSE06 with spin–orbit coupling, r²SCAN's mean masses were 8% off for the electrons of 12 semiconductors and 13% off for the holes of nine, which were mostly too light."}, "notes": ["A carrier's mass is the harmonic mean over directions.", "The distance to the next band is the least at one k-point, among the states within 0.1 eV of the edge.", "Coordinates of k are in the reciprocal axes of the conventional cell.", "The remaining notes are on the crystal's structure and ground state.", "The gap of a halide in r²SCAN+rVV10 is typically 25 to 35% too narrow, by our tests."], "structure": {"cell": {"a": 5.78, "b": 17.74, "c": 6.568, "beta": 94.7}, "sites": [["Tl", "4e", 0, 0.0557, 0.25], ["H", "4e", 0, 0.6532, 0.25], ["Cl", "8f", 0.2297, 0.3424, 0.8912], ["Cl", "8f", 0.2474, 0.0528, 0.593]], "relaxed_in": "r²SCAN+rVV10", "starting_structure": "a calculated one from the Alexandria database"}, "values": {"electron_mass_mₑ": 0.91, "electron_masses_by_direction_mₑ": {"at 4° from [101]": 0.55, "at 3° from [10−1]": 1.2, "along b": 1.5}, "electron_mass_within_layers_mₑ": 0.76, "electron_density_of_states_mass_mₑ": 0.92, "effective_density_of_conduction_states_at_300_K_per_cm3": 2.2e+19, "conduction_bottom_at": "Γ", "distance_to_the_next_conduction_band_eV": 0.25, "hole_mass_mₑ": 3.0, "hole_masses_by_direction_mₑ": {"at 14° from [101]": 1.1, "at 6° from [10−1]": 12, "along b": 15}, "hole_mass_within_layers_mₑ": 2.1, "hole_density_of_states_mass_mₑ": 6.1, "effective_density_of_valence_states_at_300_K_per_cm3": 3.7e+20, "valence_top_at": "near k = (0.33, 0, 0.23)", "distance_to_the_next_valence_band_eV": 0.0}, "ground_state": {"method": "r²SCAN+rVV10", "program": "dft", "energy_above_hull_meV_per_atom": 54, "magnetic_order": "none"}, "run_times": {"this_property": ["r²SCAN+rVV10 single point with band energies, 5 runs (12 atoms, 36 k-points): from 10 s (bands at 64 k-points) to 21 s (bands at 320 k-points) on 16 vCPUs (Intel Xeon), summing to 80 s.", "r²SCAN+rVV10 single point with band energies (12 atoms, 36 k-points, bands at 1 k-point): 13 s on 4 vCPUs (Intel Xeon).", "BoltzTraP2, band interpolation and Boltzmann transport (12 atoms, 11 bands, 582 irreducible k-points): 14 s on 4 vCPUs (AMD EPYC).", "Together these used 23 vCPU-minutes."]}}